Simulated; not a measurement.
{"formula": "C13H9N4S3", "space_group": "P-1", "property": "relaxed structure and formation energy", "method": {"name": "r²SCAN+rVV10", "program": "dft", "known_error": "On molecular and organic crystals with hydrogen in our tests, none with a Hubbard U, it put 14 formation energies 0.1 eV per atom below their measured enthalpies, and made volumes 5% too small, on average. Its competing phases and elements may have used any of our builds. Put on one zero, their energies agreed within 0.13 meV per atom in nine of ten, but about one magnetic run in fifty ended in another state."}, "notes": ["The formation energy leaves out zero-point energy, which matters with so much hydrogen.", "The cohesive energy is relative to free atoms, and not to free molecules.", "An organic compound can lie far above the hull and still keep, since its bonds change only over high barriers.", "The groups are judged by their atoms' distances, and leave out bonds to metals.", "A label such as C1 counts that element's sites, in the structure's order.", "The formation energy is relative to graphite, H₂ molecules, N₂ molecules and orthorhombic S₈.", "Our list of phases has no other structure of this formula, so none was compared.", "Its gap is called direct or indirect in the zone of the magnetic cell, which is twice as large as the crystal's primitive cell and folds its bands.", "r²SCAN+rVV10 can choose the wrong magnetic order, or give one to a crystal that really has none."], "caution": "Some of these results are doubtful; see the notes after them.", "structure": {"cell": {"a": 6.67, "b": 9.437, "c": 9.973, "alpha": 85.29, "beta": 88.13, "gamma": 78.8}, "sites": [["C", "2i", 0.1314, 0.434, 0.1574], ["C", "2i", 0.1331, 0.437, 0.2964], ["C", "2i", 0.17, 0.3027, 0.099], ["C", "2i", 0.1737, 0.3073, 0.377], ["C", "2i", 0.2136, 0.1003, 0.7056], ["C", "2i", 0.21, 0.1722, 0.179], ["C", "2i", 0.2115, 0.1757, 0.3193], ["C", "2i", 0.2497, 0.033, 0.115], ["C", "2i", 0.269, 0.9295, 0.9091], ["C", "2i", 0.2864, 0.8417, 0.6872], ["C", "2i", 0.3123, 0.7832, 0.9637], ["C", "2i", 0.3276, 0.6958, 0.745], ["C", "2i", 0.3394, 0.6674, 0.883], ["H", "2i", 0.081, 0.111, 0.6417], ["H", "2i", 0.099, 0.5347, 0.0944], ["H", "2i", 0.1029, 0.5399, 0.3416], ["H", "2i", 0.171, 0.2989, -0.0093], ["H", "2i", 0.1757, 0.3095, 0.4855], ["H", "2i", 0.1842, 0.1761, 0.7831], ["H", "2i", 0.242, 0.0751, 0.3825], ["H", "2i", 0.3461, 0.1178, 0.6439], ["H", "2i", 0.37, 0.5567, 0.9274], ["N", "2i", 0.2395, 0.0455, 0.9787], ["N", "2i", 0.2561, 0.9536, 0.7711], ["N", "2i", 0.2766, 0.8717, 0.5567], ["N", "2i", 0.2905, 0.9152, 0.1965], ["S", "2i", 0.3176, 0.7301, 0.4677], ["S", "2i", 0.3358, 0.753, 0.1375], ["S", "2i", 0.3605, 0.5668, 0.6286]], "relaxed_in": "r²SCAN+rVV10", "before_relaxation": {"source": "a measured one from the Crystallography Open Database", "space_group": "P-1", "cell": {"a": 6.915, "b": 9.527, "c": 10.139, "alpha": 86.29, "beta": 89.88, "gamma": 78.87}, "sites": [["C", "2i", 0.135, 0.424, 0.1573], ["C", "2i", 0.1388, 0.4274, 0.2923], ["C", "2i", 0.1729, 0.2949, 0.097], ["C", "2i", 0.1787, 0.3005, 0.3689], ["C", "2i", 0.2113, 0.0993, 0.7078], ["C", "2i", 0.2116, 0.1674, 0.1751], ["C", "2i", 0.2151, 0.1706, 0.3114], ["C", "2i", 0.2509, 0.0285, 0.1091], ["C", "2i", 0.269, 0.9269, 0.9035], ["C", "2i", 0.2848, 0.8387, 0.6848], ["C", "2i", 0.3137, 0.781, 0.9561], ["C", "2i", 0.327, 0.6951, 0.7415], ["C", "2i", 0.3379, 0.6681, 0.8753], ["H", "2i", 0.0926, 0.1129, 0.6557], ["H", "2i", 0.1066, 0.5096, 0.1053], ["H", "2i", 0.1146, 0.5145, 0.3316], ["H", "2i", 0.1724, 0.294, 0.0054], ["H", "2i", 0.1812, 0.3022, 0.4605], ["H", "2i", 0.1942, 0.1659, 0.7761], ["H", "2i", 0.2419, 0.0854, 0.3642], ["H", "2i", 0.3185, 0.1155, 0.6523], ["H", "2i", 0.3614, 0.5742, 0.9118], ["N", "2i", 0.2393, 0.0417, 0.9735], ["N", "2i", 0.2552, 0.9514, 0.7684], ["N", "2i", 0.2735, 0.8704, 0.5574], ["N", "2i", 0.288, 0.9128, 0.1874], ["S", "2i", 0.3135, 0.7278, 0.4696], ["S", "2i", 0.3331, 0.7525, 0.1271], ["S", "2i", 0.3566, 0.5678, 0.6252]]}}, "values": {"formation_energy_eV_per_atom": 0.09, "energy_above_hull_meV_per_atom": 262, "cohesive_energy_eV_per_atom": 5.07, "band_gap_eV": 0.51, "gap_is_direct": false, "least_direct_gap_eV": 0.55, "density_g_per_cm3": 1.72, "volume_Å3_per_atom": 10.58, "magnetic_order": "antiferromagnetic", "kind_of_order_is_decided_in_this_method": true, "net_moment_μB_per_formula_unit": 0.0, "covalent_groups_of_non_metals_per_formula_unit": {"C13H9N4S3": 1}, "dimensions_of_bonding": 0, "is_polar": false, "nearest_neighbours_Å": {"C–H": 1.08, "C–N": 1.31, "C–C": 1.38, "N–S": 1.64, "C–S": 1.73}, "neighbours": {"C1, C2, C3, C4, C7 and C13": "1 H at 1.08 Å and 2 C at 1.38 to 1.40 Å (C–C–C 119 to 120°)", "C5": "3 H (1 at 1.08 and 2 at 1.09 Å) and 1 N at 1.46 Å", "C6": "3 C (2 at 1.40 and 1 at 1.48 Å)", "C8, C9 and C10": "2 N at 1.31 to 1.38 Å and 1 C at 1.42 to 1.48 Å", "C11 and C12": "2 C at 1.38 to 1.43 Å (120 to 122° apart) and 1 S at 1.73 to 1.74 Å", "H1, H2, H3, H4, H5, H6, H7, H8 and H9": "1 C at 1.08 to 1.09 Å", "N1": "2 C at 1.32 and 1.36 Å (121° apart)", "N2": "3 C (2 at 1.38 and 1 at 1.46 Å)", "N3 and N4": "1 C at 1.31 Å and 1 S at 1.64 to 1.65 Å (C–N–S 115 to 121°)", "S1": "1 N at 1.64 Å and 1 S at 2.12 Å (N–S–S 98°)", "S2": "1 N at 1.65 Å and 1 C at 1.74 Å (N–S–C 106°)", "S3": "1 C at 1.73 Å and 1 S at 2.12 Å (C–S–S 91°)"}, "lowest_mixture_of_other_formulas": [{"formula": "C", "share_of_atoms": 0.408}, {"formula": "(NH4)2S5", "space_group": "P2_1/c", "share_of_atoms": 0.28, "formation_energy_eV_per_atom": -0.3, "structure_is_from": "the Materials Project"}, {"formula": "C3H6N6", "space_group": "P2_1/c", "share_of_atoms": 0.201, "formation_energy_eV_per_atom": -0.23}, {"formula": "(NH4)2S", "space_group": "Fm-3m", "share_of_atoms": 0.111, "formation_energy_eV_per_atom": -0.377, "structure_is_from": "OQMD"}], "energy_above_that_mixture_meV_per_atom": 262}, "measured": ["Measured at an unlisted temperature: a = 6.915 Å, b = 9.527 Å, c = 10.139 Å, α = 86.29°, β = 89.88° and γ = 78.87° (Chemical communications (Cambridge, England), 2013; COD 7108865). The relaxed volume is 6.2% smaller. In the measured cell, the relaxed fractional coordinates put every atom but H within 0.11 Å of its measured place, and every H within 0.27 Å. A measured place of H is often rough, above all where it was found with X-rays, which hardly see H and put it too near the atom that it is bonded to."], "notes_on_the_results": {"notes": ["DFT reaches this structure both by itself and after a learned potential has taken the relaxation's first steps. No distortion of lower symmetry was looked for, except any that an order of spins or orbitals brings, so the crystal may be unstable against one.", "The hull is built from a list of measured and predicted phases of these elements, in the same method. Most of those were relaxed by a learned potential and then loosely by DFT, which in a few left the potential's cell as it was. Unlike the crystal, the competing phases and elements weren't searched for opposed orders of spins that no one atom holds, which could lower some of them.", "Its volume ends 6% smaller than in the measured structure from which it began. The calculation leaves out thermal and zero-point expansion.", "The strongest bonds, judged by their lengths, form separate C₁₃H₉N₄S₃ groups, and the shortest contact between those is H–H at 2.28 Å. Between atoms other than H it is N–S at 3.09 Å.", "Each spin is spread over several atoms or lies between them. The spin density's absolute value adds up to 1.46 μB per formula unit, and the moments within atomic spheres, without their signs, to 0.54. The state that counts as parallel spins has a net moment of 1.00 μB per formula unit, though part of that state's own spin density is opposed, so that its absolute value adds up to 1.49.", "Where a spin is spread over several atoms, as here, the gap in r²SCAN+rVV10 was typically about half of HSE06's in our tests."]}, "run_times": {"relaxation_and_ground_state": ["The learned potential PET-MAD, first guess at the structure, which DFT may not use (58 atoms): 38 s on 4 vCPUs (AMD EPYC).", "r²SCAN+rVV10 single point, 13 runs: from 11 s (58 atoms, 24 k-points, light settings) to 46 s (58 atoms, 24 k-points, spin-polarised, light settings) on 16 vCPUs (Intel Xeon), summing to 5.2 min.", "r²SCAN+rVV10 relaxation, 8 runs (58 atoms): from 34 s (36 k-points, spin-polarised, 2 steps) to 3.5 min (160 k-points, 2 steps) on 16 vCPUs (Intel Xeon), summing to 15 min.", "r²SCAN+rVV10 single point, 26 runs (spin-polarised, light settings): from 25 s (58 atoms, 12 k-points) to 1.7 min (116 atoms, 6 k-points) on 4 vCPUs (Intel Xeon), summing to 22 min.", "r²SCAN+rVV10 single point, 8 runs (116 atoms, spin-polarised): from 60 s (36 k-points) to 4.6 min (80 k-points) on 16 vCPUs (Intel Xeon), summing to 20 min.", "r²SCAN+rVV10 relaxation (116 atoms, 36 k-points, spin-polarised, 5 steps): 3.2 min on 16 vCPUs (Intel Xeon).", "r²SCAN+rVV10 single point with band energies, 2 runs (116 atoms, 36 k-points, spin-polarised): 2.6 min (bands at 75 k-points) and 3.8 min (bands at 29 k-points) on 16 vCPUs (Intel Xeon).", "Together these used 15 vCPU-hours."]}}